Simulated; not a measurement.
{"formula": "Ti4VBi2", "space_group": "I4/mcm", "property": "relaxed structure and formation energy", "method": {"name": "r²SCAN", "program": "dft", "known_error": "On compounds other than oxides and halides in our tests, it missed measured formation enthalpies by 0.06 eV per atom and volumes by 1.6% on average. Its competing phases and elements may have used any of our builds. Put on one zero, their energies agreed within 0.13 meV per atom in nine of ten, but about one magnetic run in fifty ended in another state."}, "notes": ["A learned potential took the relaxation's first steps, and DFT finished it. No distortion of lower symmetry was looked for, except any that an order of spins or orbitals brings, so the crystal may be unstable against one.", "The hull is built from a list of measured and predicted phases of these elements, in the same method. Most of those were relaxed by a learned potential and then loosely by DFT, which in a few left the potential's cell as it was.", "In our tests the cohesive energies of 22 transition metals missed by 0.4 eV per atom on average, and a compound carries its elements' errors in proportion.", "Without spin–orbit coupling, which lowers free atoms of Tl, Pb, Bi and Po, the cohesive energy is too high.", "The states at the Fermi level are averaged over about 0.1 eV.", "The formation energy is relative to ω-Ti (lower in r²SCAN than its usual form), bcc V and rhombohedral Bi.", "Our list of phases has no other structure of this formula, so none was compared."], "values": {"formation_energy_eV_per_atom": -0.216, "energy_above_hull_meV_per_atom": 0, "cohesive_energy_eV_per_atom": 4.21, "band_gap_eV": 0.0, "states_at_fermi_level_per_eV_per_atom": 0.85, "unenhanced_sommerfeld_coefficient_mJ_per_K2_per_mol_of_atoms": 2.01, "density_g_per_cm3": 7.64, "volume_Å3_per_atom": 20.51, "magnetic_order": "none", "formation_energy_with_spin_orbit_eV_per_atom": -0.195, "band_gap_with_spin_orbit_eV": 0.0, "states_at_fermi_level_with_spin_orbit_per_eV_per_atom": 0.85, "dimensions_of_bonding": 3, "is_polar": false, "nearest_neighbours_Å": {"Ti–V": 2.57, "Ti–Bi": 2.91}, "neighbours": {"Ti": "2 V at 2.57 Å (60° apart), 4 Bi (1 at 2.91, 1 at 2.99 and 2 at 3.17 Å) and 7 Ti at 3.08 to 3.36 Å", "V": "8 Ti at 2.57 Å and 2 V at 2.58 Å", "Bi": "8 Ti (2 at 2.91, 2 at 2.99 and 4 at 3.17 Å)"}, "shortest_distances_of_other_pairs_Å": {"Bi–Bi": 3.95}, "lowest_mixture_of_other_formulas": [{"formula": "Ti2Bi", "space_group": "I4/mmm", "share_of_atoms": 0.857, "formation_energy_eV_per_atom": -0.248, "structure_is_from": "the Materials Project"}, {"formula": "V", "share_of_atoms": 0.143}], "energy_above_that_mixture_meV_per_atom": -3}, "structure": {"cell": {"a": 10.557, "c": 5.152}, "sites": [["Ti", "16k", 0.0801, 0.195, 0], ["V", "4a", 0, 0, 0.25], ["Bi", "8h", 0.1416, 0.6416, 0]], "relaxed_in": "r²SCAN", "before_relaxation": {"source": "a calculated one, made by putting other elements into a structure from the Materials Project or the Crystallography Open Database and relaxing it with the learned potential PET-OMat", "space_group": "I4/mcm", "cell": {"a": 10.578, "c": 5.124}, "sites": [["Ti", "16k", 0.0839, 0.1972, 0], ["V", "4a", 0, 0, 0.25], ["Bi", "8h", 0.1379, 0.6379, 0]]}}, "notes_on_the_results": {"notes": ["The values with spin–orbit coupling rest on a further run, with no atom moved. All the others leave it out. In our tests on four compounds of Pb, formation energies lay 0.12 eV per atom below measured enthalpies on average without the coupling, and 0.03 below with it. The coupling's change in the states at the Fermi level is only rough, above all near a band's edge, since its tetrahedra aren't corrected for the bands' curvature. The states vary steeply with energy near the Fermi level, so their average can be far from the density at that level itself.", "The relaxed crystal is itself among the listed phases, one built by analogy with a form of Ti₄CrBi₂.", "No lower state came from starting with parallel or opposed spins. The first, coarse run had moments, which died in the relaxation."]}, "run_times": {"relaxation_and_ground_state": ["The learned potential PET-OMat, first guess at the structure, which DFT may not use (14 atoms): 8 s on 4 vCPUs (AMD EPYC).", "r²SCAN single point, 16 runs: from 16 s (14 atoms, 192 k-points, light settings) to 5.3 min (28 atoms, 80 k-points, spin-polarised, light settings) on 4 vCPUs, summing to 21 min.", "r²SCAN single point (28 atoms, 96 k-points, spin-polarised, light settings): 53 s on 16 vCPUs (AMD EPYC).", "r²SCAN relaxation (14 atoms, 160 k-points, spin-polarised, 5 steps): 1.7 min on 4 vCPUs (AMD EPYC).", "r²SCAN relaxation (14 atoms, 160 k-points, spin-polarised, 5 steps): 86 s on 16 vCPUs (Intel Xeon).", "r²SCAN single point with band energies (14 atoms, 160 k-points, bands at 129 k-points): 52 s on 4 vCPUs (Intel Xeon 6975P-C).", "r²SCAN single point with density of states (14 atoms, 81 k-points, 648-point k-mesh for the density of states): 40 s on 4 vCPUs (Intel Xeon Platinum 8375C).", "r²SCAN+SOC single point with density of states (14 atoms, 81 k-points, 648-point k-mesh for the density of states): 3.5 min on 4 vCPUs (Intel Xeon Platinum 8175M).", "Together these used 2.5 vCPU-hours."]}}